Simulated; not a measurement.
{"formula": "NbBr3Cl", "space_group": "C2/m", "property": "effective masses", "method": {"name": "r²SCAN+rVV10 without spin–orbit coupling or phonons, as the bare bands' conductivity masses, averaged over each edge's carriers at 300 K", "program": "The DFT code and BoltzTraP2 26.3.1"}, "notes": ["A carrier's mass is the harmonic mean over directions.", "The distance to the next band is the least at one k-point, among the states within 0.1 eV of the edge.", "Values are capped at 50 mₑ. A heavier mass is only rough, and the interpolation's noise can make it far too light.", "Coordinates of k are in the reciprocal axes of the conventional cell."], "caution": "Some of these results are doubtful; see the notes after them.", "values": {"electron_mass_mₑ": 2.2, "electron_masses_by_direction_mₑ": {"at 14° from the normal to the ab plane": 1.7, "along b": 1.7, "at 14° from a": 6.1}, "electron_density_of_states_mass_mₑ": 2.7, "effective_density_of_conduction_states_at_300_K_per_cm3": 1.1e+20, "conduction_bottom_at": "Γ", "distance_to_the_next_conduction_band_eV": 0.42, "hole_mass_mₑ": 14, "hole_masses_by_direction_mₑ": {"along b": 5.4, "at 3° from a": 34, "at 3° from the normal to the ab plane": "over 50"}, "hole_density_of_states_mass_mₑ": 19, "effective_density_of_valence_states_at_300_K_per_cm3": 2.1e+21, "valence_top_at": "near k = (0.58, 0.17, −0.62)", "distance_to_the_next_valence_band_eV": 0.21}, "structure": {"cell": {"a": 12.173, "b": 7.049, "c": 8.601, "beta": 131.71}, "sites": [["Nb", "4g", 0, 0.2136, 0], ["Br", "4i", 0.3045, 0, 0.8424], ["Br", "8j", 0.0346, 0.2467, 0.3153], ["Cl", "4i", 0.2084, 0, 0.1682]], "relaxed_in": "r²SCAN+rVV10", "starting_structure": "a calculated one from the Open Quantum Materials Database"}, "ground_state": {"method": "r²SCAN+rVV10", "program": "dft", "energy_above_hull_meV_per_atom": 14, "magnetic_order": "none"}, "notes_on_the_results": {"notes": ["Holes, whose edge lies at a point near k = (0.58, 0.17, −0.62): 5.44 mₑ along b, 34.4 at 3° from a and 110 at 3° from the normal to the ab plane, with a harmonic mean of 13.5. Their density-of-states mass, with all bands and valleys, is 19.0 mₑ. At the edge's own wavevector, the next band lies 0.57 eV lower. Among the states within 0.1 eV of the edge, that vertical distance falls to about 0.21 eV.", "The gap of these bands, 1.06 eV, is well under HSE06's with spin–orbit coupling, 1.77, so their edges may be other states than the real ones, or have other shapes.", "The remaining notes are on the crystal's structure and ground state.", "At its size, the gap in r²SCAN+rVV10 is typically 20 to 40% too narrow, by our tests, and can be under half the real one."], "on_the_method": {"known_error": "We have no test on bands as narrow as its holes', whose masses depend strongly on the functional, and whose real carriers often hop as small polarons."}}, "run_times": {"this_property": ["r²SCAN+rVV10 single point with band energies, 5 runs (10 atoms, 32 k-points): from 4 s (bands at 60 k-points) to 27 s (bands at 320 k-points) on 16 vCPUs, summing to 67 s.", "r²SCAN+rVV10 single point with band energies (10 atoms, 32 k-points, bands at 1 k-point): 10 s on 4 vCPUs (Intel Xeon).", "BoltzTraP2, band interpolation and Boltzmann transport (10 atoms, 3 bands, 519 irreducible k-points): 5 s on 4 vCPUs (AMD EPYC).", "Together these used 19 vCPU-minutes."]}}